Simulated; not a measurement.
{"material": "amorphous Ni₆₁Au₂₂P₁₇", "nominal_atomic_percent": {"Au": 22.0, "Ni": 61.0, "P": 17.0}, "how_its_cells_were_made": "The learned potential PET-MAD-S 1.6 cooled 6 melts of about 100 atoms (starting temperature 1700 to 2000 K) at 19 to 22 K/ps, with its pressure corrected to DFT's, to 45% of their starting temperature, and then to 300 K in a few ps. VASP, in r²SCAN at one k-point, without spin, then relaxed each glass's atoms and volume at 0 K. So fast a quench leaves more disorder than a real glass has, and the composition may really crystallise or unmix.", "caution": "Some of these results are doubtful; see the notes after them.", "cell": "Number 1 of 6. One cell's values scatter about the glass's.", "atoms_in_the_cell": {"Au": 21, "Ni": 60, "P": 17}, "structure": {"method": "A learned potential's quench, relaxed in r²SCAN by VASP.", "cubic_cell_side_angstrom": 10.688, "positions_angstrom": {"Au": [[8.58, 0.73, 7.83], [9.64, 9.47, 0.16], [3.12, 5.89, 9.97], [7.28, 8.41, 1.72], [5.3, 7.71, 10.45], [9.61, 1.69, 10.07], [1.56, 1.07, 9.24], [0.38, 10.61, 6.94], [7.89, 7.14, 9.8], [6.69, 5.53, 0.99], [0.99, 8.9, 8.93], [6.07, 1.16, 6.56], [2.78, 8.56, 0.21], [7.38, 0.33, 0.89], [8.94, 4.57, 9.55], [7.19, 2.96, 0.19], [1.73, 3.83, 4.89], [10.47, 6.81, 10.43], [5.4, 1.99, 2.09], [4.87, 9.98, 1.61], [1.43, 6.8, 1.83]], "Ni": [[0.19, 4.93, 6.52], [7.26, 9.58, 9.46], [5.63, 8.62, 3.81], [1.21, 6.49, 8.21], [4.55, 3.91, 0.49], [6.16, 6.89, 5.62], [9.58, 7.36, 2.34], [2.37, 2.52, 1.13], [3.4, 10.06, 8.59], [0.05, 2.02, 5.65], [2.9, 3.36, 9.41], [2.55, 0.9, 5.44], [0.26, 6.08, 4.17], [7.54, 3.78, 2.88], [4.5, 4.86, 5.26], [0.49, 0.72, 1.23], [3.64, 7.18, 5.63], [9.52, 6.43, 7.89], [0.83, 9.25, 2.16], [4.82, 9.32, 6.24], [5.66, 2.7, 4.62], [10.12, 2.94, 7.82], [5.24, 4.52, 3.02], [2.79, 5.81, 3.73], [4.05, 1.27, 10.42], [9.21, 8.88, 8.15], [9.71, 3.81, 4.34], [7.21, 9.53, 6.8], [8.1, 8.3, 4.55], [7.35, 1.16, 3.56], [5.62, 5.18, 9.2], [7.01, 4.52, 5.13], [2.61, 0.19, 2.95], [9.08, 2.14, 1.97], [3.66, 7.62, 8.12], [4.13, 6.23, 1.62], [7.27, 5.51, 7.42], [2.85, 5.12, 7.09], [10.33, 8.04, 6.01], [0.94, 4.51, 10.56], [5.28, 3.72, 7.18], [8.95, 10.52, 5.26], [7.45, 3.08, 8.06], [1.87, 2.61, 7.17], [0.58, 10.6, 4.28], [1.53, 8.15, 4.35], [4.86, 0.33, 4.21], [8.86, 6.02, 5.43], [9.24, 10.33, 2.68], [7.02, 6.43, 3.4], [9.5, 4.66, 1.37], [3.42, 2.48, 3.58], [8.13, 2.31, 5.57], [1.09, 4.39, 2.46], [3.93, 1.67, 7.88], [3.4, 8.28, 2.92], [6.18, 1.04, 9.19], [6.12, 7.7, 7.94], [0.79, 2.09, 3.21], [2.26, 8.96, 6.59]], "P": [[5.15, 2.99, 9.24], [4.82, 6.61, 3.74], [8.11, 7.59, 6.72], [6.8, 10.14, 4.75], [8.77, 4.11, 6.55], [5.45, 9.79, 8.33], [0.21, 2.92, 1.13], [1.15, 4.26, 8.41], [8.92, 5.48, 3.26], [1.51, 6.74, 6.05], [2.51, 0.19, 0.78], [3.79, 2.7, 5.86], [10.17, 8.76, 3.91], [9.5, 1.5, 3.97], [3.22, 9.6, 4.72], [4.93, 5.96, 7.22], [3.24, 4.23, 2.2]]}}, "density": {"method": "The volume that VASP's r²SCAN gave after the learned potential's quench.", "known_error": "Against 31 measured amorphous metals it was 3% high on average, and its root-mean-square error in a change was 9%.", "g_per_cm3": 11.1}, "resistivity": {"method": "Calculated by the Kubo–Greenwood formula, in r²SCAN without spin, by our plane-wave PAW DFT code, at 500 eV on a shifted 3×3×3 mesh. The formula's delta function is broadened to a half-width of 0.1 eV at 1/e of its height. The conductivity is averaged over the axes. The structure is VASP's relaxed one, with no thermal motion, so the temperature enters only by the Fermi function. Spin–orbit coupling, localisation beyond the cell, and a real sample's impurities, voids and surfaces are left out.", "known_error": "It narrowly missed our bar on 93 measured amorphous metals with under 40% of Mn, Fe and Co. It was about 10% low on average, and the root-mean-square error of the logarithm was 26% (32% among films), against 53% for one constant. By a split made afterwards, the 71 that are based on transition metals give 21% against 28%, with 83% of clearly different pairs in the right order, where our bar is 85%. All ten that measure over 300 µΩ cm came out at 0.4 to 0.7 of that. Only one of the 93 held nitrogen, and none was a boride or phosphide of an early transition metal.", "cautions": ["Some of these results are doubtful; see the notes after them."], "at_300_k_microohm_cm": 111.0, "at_other_broadenings_microohm_cm": {"0.05 eV": 114.0, "0.2 eV": 115.0, "0.4 eV": 133.0}, "notes_on_the_results": {"cautions": ["In this cell, the program found no broadening at which the conductivity is level at 300 K.", "Among the checked alloys that were calculated at 100 to 200 µΩ cm, one constant did as well as this method (22%), so a small difference from another such alloy may not be real."]}}, "density_of_states": {"method": "Our sums over the same levels, in r²SCAN without spin, by our plane-wave PAW DFT code, each broadened by exp(−x²/s²) with s = 0.15 eV, and counting both spins.", "known_error": "It wasn't checked against measurements. A measured Sommerfeld coefficient is larger than the bare one, by the electrons' coupling to vibrations and spins.", "at_the_fermi_level_per_ev_and_atom": 0.62}, "notes_on_the_results": {"caution": ["Some or all of this alloy's cells have partly unmixed, into domains about as wide as a cell. So the values can depend on the cell's size, and needn't be a uniform glass's."]}, "run_times": ["r²SCAN ground state and Kubo–Greenwood sums in our DFT code (98 atoms): 251 s on 16 vCPUs (AMD EPYC)."]}